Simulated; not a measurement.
{"series": "Be at charge 0 in amorphous films", "what_changes": "the film", "about": "These values are gathered from the members' own records, and the series may have further members that aren't given here. A pair of members is compared in the methods that have both. The methods disagree on it if two put it in opposite orders, each by more than any stated margin, and it's otherwise too close to tell if one is within that margin. Signs are counted likewise. A percentage is null where the mean size is within the margin. Agreement between methods doesn't show that they're right.", "quantities": [{"quantity": "the barrier to moving 10 Å from the lowest site, in eV", "methods_and_checks": ["Plane-wave PAW DFT, at Γ, as means over one to four periodic amorphous cells. The cells were quenched by a learned potential, or built by bond switching with an assumed chemistry and annealed by one, and then relaxed by DFT. r²SCAN found the structures. The other methods are single points at its lowest sites and its one or two highest tops, and may themselves prefer others. DD-PBE0 is PBE0 with 1/ε∞ of exact exchange. The guest is one added atom, and a charge is the whole cell's. The barriers missed their check, as singly charged ions' barriers in SiO₂ and As₂Se₃ were about a quarter too low, and most other films and charges are unchecked. Cells scatter by about 20%, and barriers over 2.8 eV are usually too high, as lower chains are missed."], "members": [{"member": "amorphous As₂Se₃", "note": "Some have doubts on their state or path.", "r²SCAN": 1.4, "r²SCAN+rVV10": 1.37, "PBEsol": 1.24, "DD-PBE0": 1.38}, {"member": "amorphous GeO₂", "note": "Some have doubts on their state or path.", "r²SCAN": 3.38, "HSE06": 3.62, "DD-PBE0": 4.06}, {"member": "amorphous GeSe", "r²SCAN": 1.89, "PBEsol": 1.5, "HSE06": 1.83, "DD-PBE0": 1.68}, {"member": "amorphous GeSe₂", "note": "Some have doubts on their state or path.", "r²SCAN": 2.0, "r²SCAN+rVV10": 1.97, "PBEsol": 1.86, "HSE06": 2.19, "DD-PBE0": 2.08}, {"member": "amorphous GeS₂", "note": "Some have doubts on their state or path.", "r²SCAN": 2.19, "r²SCAN+rVV10": 2.2, "PBEsol": 2.06, "HSE06": 2.31, "DD-PBE0": 2.31}, {"member": "amorphous Ge₂As₃Se₅", "note": "Some have doubts on their state or path.", "r²SCAN": 1.6, "r²SCAN+rVV10": 1.57, "PBEsol": 1.44, "HSE06": 1.82, "DD-PBE0": 1.68}, {"member": "amorphous SiBCN with 8% H", "note": "Some have doubts on their state or path.", "r²SCAN": 3.37, "PBEsol": 2.85, "DD-PBE0": 3.36}, {"member": "amorphous SiOCN with 11% H", "note": "Some have doubts on their state or path.", "r²SCAN+rVV10": 2.95}, {"member": "amorphous SiO₂", "note": "Some have doubts on their state or path.", "r²SCAN": 3.89, "HSE06": 4.0, "DD-PBE0": 4.14}, {"member": "amorphous SiO₂ of low density", "note": "Some have doubts on their state or path.", "r²SCAN": 3.37, "r²SCAN+rVV10": 3.34, "PBEsol": 3.07, "DD-PBE0": 3.86}, {"member": "amorphous SiO₂ of ordinary density, built by bond switching", "note": "Some have doubts on their state or path.", "r²SCAN+rVV10": 3.75, "PBEsol": 3.72, "DD-PBE0": 4.03}, {"member": "amorphous SiO₂ with one OH group to six Si", "note": "Some have doubts on their state or path.", "r²SCAN": 3.88, "PBEsol": 3.49, "HSE06": 3.86, "DD-PBE0": 4.13}, {"member": "amorphous SiOₓ with x = 1.5", "note": "Some have doubts on their state or path.", "r²SCAN": 3.19, "r²SCAN+rVV10": 3.14, "DD-PBE0": 3.52}, {"member": "amorphous SiOₓ with x = 1.75", "note": "Some have doubts on their state or path.", "r²SCAN": 3.38, "DD-PBE0": 3.57}, {"member": "amorphous Si₂N₂O", "note": "Some have doubts on their state or path.", "r²SCAN": 4.21, "PBEsol": 3.65, "HSE06": 4.27, "DD-PBE0": 4.37}, {"member": "amorphous Si₃N₄", "note": "Some have doubts on their state or path.", "r²SCAN": 3.14, "r²SCAN+rVV10": 3.14, "PBEsol": 3.11, "HSE06": 3.2, "DD-PBE0": 3.2}, {"member": "amorphous Si₄O₅N₂", "r²SCAN": 3.93, "r²SCAN+rVV10": 3.88, "HSE06": 4.14, "DD-PBE0": 4.37}, {"member": "amorphous silicon oxycarbide with 9% C and no H", "note": "Some have doubts on their state or path.", "r²SCAN": 4.37, "r²SCAN+rVV10": 4.31, "PBEsol": 3.89, "HSE06": 4.45}, {"member": "amorphous sp²-bonded BN", "note": "Some have doubts on their state or path.", "r²SCAN+rVV10": 4.02, "PBEsol": 3.84, "HSE06": 4.19, "DD-PBE0": 4.23}, {"member": "borophosphosilicate glass with three B and two P to 14 Si", "note": "Some have doubts on their state or path.", "r²SCAN": 3.84, "PBEsol": 3.37, "HSE06": 3.93, "DD-PBE0": 4.19}, {"member": "borosilicate glass with four B to 15 Si", "note": "Some have doubts on their state or path.", "r²SCAN": 3.72, "PBEsol": 3.42, "HSE06": 3.92, "DD-PBE0": 4.35}, {"member": "densified amorphous SiO₂", "note": "Some have doubts on their state or path.", "r²SCAN+rVV10": 4.0, "PBEsol": 3.62, "HSE06": 4.07, "DD-PBE0": 4.2}, {"member": "fluorosilicate glass (SiOF) with 7% F", "note": "Some have doubts on their state or path.", "r²SCAN+rVV10": 3.59, "HSE06": 3.75}, {"member": "hydrogenated amorphous silicon carbide (SiC:H) with 42% H", "note": "Some have doubts on their state or path.", "PBEsol": 3.07, "HSE06": 3.52, "DD-PBE0": 3.52}, {"member": "hydrogenated amorphous silicon carbonitride (SiCN:H) with 21% H", "note": "Some have doubts on their state or path.", "r²SCAN+rVV10": 3.84, "PBEsol": 3.43, "HSE06": 3.7, "DD-PBE0": 3.7}, {"member": "hydrogenated amorphous silicon carbonitride (SiCN:H) with 39% H", "note": "Some have doubts on their state or path.", "r²SCAN": 3.72, "PBEsol": 3.28, "HSE06": 3.75, "DD-PBE0": 3.82}, {"member": "hydrogenated amorphous silicon nitride (SiN:H) with 20% H", "note": "Some have doubts on their state or path.", "r²SCAN": 2.98, "r²SCAN+rVV10": 2.96, "DD-PBE0": 3.1}, {"member": "hydrogenated amorphous silicon, with 10% H", "note": "Some have doubts on their state or path.", "r²SCAN+rVV10": 1.65, "PBEsol": 1.35, "HSE06": 1.68, "DD-PBE0": 1.54}, {"member": "organosilicate glass (SiCOH) with CH₂ as a quarter of its bridges", "note": "Some have doubts on their state or path.", "r²SCAN": 2.94, "r²SCAN+rVV10": 2.91, "DD-PBE0": 3.15}, {"member": "organosilicate glass (SiCOH) with one methyl group to each Si", "note": "Some have doubts on their state or path.", "r²SCAN": 2.91, "r²SCAN+rVV10": 2.85, "HSE06": 2.99, "DD-PBE0": 2.98}, {"member": "organosilicate glass (SiCOH) with one methyl group to three Si", "note": "Some have doubts on their state or path.", "r²SCAN": 2.87, "r²SCAN+rVV10": 2.84, "HSE06": 2.98, "DD-PBE0": 3.13}, {"member": "organosilicate glass (SiCOH) with two methyl groups to three Si", "note": "Some have doubts on their state or path.", "r²SCAN": 3.36, "r²SCAN+rVV10": 3.36, "PBEsol": 3.22, "HSE06": 3.42, "DD-PBE0": 3.58}, {"member": "phosphosilicate glass with one P to eight Si", "note": "Some have doubts on their state or path.", "HSE06": 3.42}, {"member": "porous organosilicate glass (SiCOH) with two methyl groups to three Si", "note": "Some have doubts on their state or path.", "r²SCAN+rVV10": 2.85, "PBEsol": 2.61, "HSE06": 2.91, "DD-PBE0": 3.03}, {"member": "silicon-rich hydrogenated amorphous silicon nitride (SiN:H) with 13% H", "note": "Some have doubts on their state or path.", "r²SCAN": 3.15, "PBEsol": 2.95, "HSE06": 3.17}]}]}